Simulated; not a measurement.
{"formula": "Cu2ZnSiTeS3", "space_group": "Cm", "property": "point defect", "of": {"defect": "Cu vacancy"}, "method": {"name": "r²SCAN supercell at one k-point, searched from several starting structures in PBEsol, corrected for its size, and set against HSE06's band edges", "program": "VASP 6.6.1, with our DFT code for the band edges and the permittivity, and pydefect 0.10.1 for the correction"}, "notes": ["Charges from +1 to −1 were calculated, in a supercell of 48 atoms whose images lie 10.1 Å apart. There, at one mean-value k-point, away from Γ, VASP relaxed six defect structures with PBEsol, and then, with r²SCAN, the best at each charge that the defect held. A relaxation stops, often at its first step in the second functional, once it is predicted to gain under 4 meV more in the first or 8 meV in the second, and that gain is counted. One that runs out of steps may have up to 50 meV left. The size correction (after Kumagai and Oba) uses a static permittivity of 9.5 to 10.7 by axis.", "The remaining notes are on the crystal's structure and ground state.", "r²SCAN puts Cu's and Ag's filled d levels too high, so such a compound's gap is typically 0.6 to 1.1 eV too narrow, and can close."], "caution": "Some of these results are doubtful; see the notes after them.", "structure": {"cell": {"a": 7.723, "b": 7.565, "c": 6.612, "beta": 124.77}, "sites": [["Cu", "4b", 0, 0.2187, 0], ["Zn", "2a", 0.4912, 0, 0.46], ["Si", "2a", 0.9632, 0, 0.4617], ["Te", "2a", 0.3554, 0, 0.7403], ["S", "2a", 0.8618, 0, 0.7052], ["S", "4b", 0.3581, 0.2681, 0.2246]], "relaxed_in": "r²SCAN", "starting_structure": "a calculated one from the Open Quantum Materials Database"}, "values": {"host_band_gap_eV": 1.85, "stable_charges": [0, -1], "transition_levels": [{"charges": "0/-1", "above_valence_band_eV": 0.11, "below_conduction_band_eV": 1.74, "kind": "shallow acceptor"}], "formation_energy_with_fermi_level_at_valence_band_top_eV": {"0": 0.71, "-1": 0.82}, "formation_energy_with_fermi_level_in_mid_gap_eV": -0.1, "growth_for_these_energies": {"favours_the_defect": "most", "chemical_potentials_from_elements_at_0_K_eV": {"Cu": -0.06}, "in_equilibrium_with": ["the phases into which the crystal would decompose, in its place", "solid Cu₄Si from our own calculations", "solid SiS₂ from the Materials Project", "solid ZnTe from the Materials Project", "solid Cu₃SiTe₄ from Alexandria", "solid Cu₂ZnSiS₄ from the Materials Project"]}}, "ground_state": {"method": "r²SCAN", "program": "our DFT code", "energy_above_hull_meV_per_atom": 50, "magnetic_order": "none"}, "notes_on_the_results": {"notes": ["Aligned by the mean electrostatic potential, HSE06's valence-band top lies 0.56 eV below r²SCAN's, and its conduction-band bottom 0.11 eV above r²SCAN's, whose gap is 1.18 eV with the supercell's settings. These values leave out spin–orbit coupling, which hardly changes the ground state's gap. Unless it is said below, a deep level stays put while those edges move, so its depth changes by that edge's shift.", "The level (0/−1) is shallow: no deeper state of its hole was found by a search that began in PBEsol, and a hydrogen-like model with a calculated band mass of 0.81 free-electron masses binds it by roughly 0.11 eV.", "At a charge of −1, its 3 nearest S (at first 2.30 Å away) move by under 0.05 Å on average, and its nearest Te (at first 2.56 Å away) moves about 0.25 Å inwards.", "These energies put the crystal 50 meV per atom above its competing phases of other formulas, so it is taken as level with them, which narrows the chemical potentials' range or fixes them.", "With the Fermi level less than 1.02 eV below the conduction-band bottom its energy is below zero, so it would form until it had pushed the Fermi level back. No growth is in equilibrium with so unstable a crystal. Its own atoms' chemical potentials are on average 0.05 eV higher than those that are used, and one element's may be many times that, which would shift the formation energies, but not the levels."], "on_the_method": {"known_error": "This sort of defect wasn't checked systematically, but donors' levels deeper than 0.1 eV were 0.4 eV from measured ones on average, and anion vacancies' 0.6 eV; formation energies were 0.5 eV off for Schottky and Frenkel pairs, nearly all in halides, and a like calculation of neutral oxygen vacancies was 0.8 eV off."}}, "run_times": {"this_property": ["Our DFT code, r²SCAN single point (8 atoms, 60 k-points): 8 s on 4 vCPUs (AMD EPYC).", "Our DFT code, HSE06 single point with band energies (8 atoms, 100 k-points, bands at 3 k-points): 75 s on 16 vCPUs (AMD EPYC).", "Our DFT code, r²SCAN single point with band energies (8 atoms, 128 k-points, bands at 4 k-points): 14 s on 4 vCPUs (AMD EPYC).", "Our DFT code, r²SCAN DFPT Γ-point phonons, permittivity and Born charges with their ground state (8 atoms, 128 k-points, further k-points of its own for the field's response): 55 s on 16 vCPUs (AMD EPYC).", "pydefect, finite-size charge corrections, 5 runs: 2 to 3 s each on 4 vCPUs, summing to 11 s.", "Its runs, timed or not, include those on the perfect crystal, and any on an element, but not those behind its hull of competing phases."]}}